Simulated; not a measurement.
{"formula": "Sc2CoIn", "space_group": "P4/mmm", "property": "surface energy and work function", "of": {"face": "(1 0 2)", "termination": "Sc, with CoIn at 0.19 Å beneath it as cut"}, "method": {"name": "r²SCAN on a slab", "program": "dft", "known_error": "In our r²SCAN tests on four faces of Fe and Ni, work functions were 0.25 to 1.0 eV too low, and Fe's mean surface energy matched measurement; other magnets' are untested."}, "notes": ["The slab was started in the crystal's magnetic order, and no other was tried at the face.", "The surface stress is rough: in our test on one face of a metal, it went from 0.8 to 1.9 N/m with the mesh and the thickness.", "The moments are sizes, for each element's outermost atoms, however deep those lie. Each is within a sphere whose radius is about 0.4 of its atom's shortest bond, so a change in that bond at the face changes the value by that alone.", "The cut breaks 12.6 Sc–Co (2.76 Å), 12.6 Sc–In (3.10 Å), 9.5 Sc–Sc (3.01 to 3.28 Å) and 3.2 In–In (3.28 Å) bonds per nm², for the two new faces together.", "The slab is bare and stoichiometric. A learned potential (PET-OMat) chose its cut and starting positions, from which r²SCAN relaxed it. A reconstruction may have been missed, and no other thickness was tried.", "The remaining notes are on the crystal's structure and ground state.", "r²SCAN can give a metal moments that are too large, or that the real one lacks, and can choose the wrong order."], "caution": "The crystal's structure or ground state is in some doubt; see the notes after the results.", "structure": {"cell": {"a": 3.276, "c": 7.121}, "sites": [["Sc", "2g", 0, 0, 0.2111], ["Co", "1c", 0.5, 0.5, 0], ["In", "1d", 0.5, 0.5, 0.5]], "relaxed_in": "r²SCAN", "starting_structure": "a calculated one from the Open Quantum Materials Database", "slab": {"atoms": 20, "thickness_A": 12.1, "surface_cell": {"a": 3.28, "b": 9.68, "gamma": 90.0}}}, "values": {"surface_energy_J_per_m2": 1.37, "work_function_eV": 3.79, "tensile_surface_stress_averaged_over_directions_N_per_m": 2.2, "outer_atoms_move_out_from_slab_middle_A": {"Sc": 0.15}, "moment_within_spheres_of_topmost_atoms_μB": {"Co": 1.18}, "their_moment_within_spheres_in_the_crystal_μB": {"Co": 1.58}}, "ground_state": {"method": "r²SCAN", "program": "dft", "energy_above_hull_meV_per_atom": 0, "magnetic_order": "ferromagnetic", "kind_of_order_is_decided_in_this_method": false}, "notes_on_the_results": {"notes": ["The remaining notes are on the crystal's structure and ground state.", "The magnetic order is undecided, since the lowest states are too close to rank with confidence."]}, "run_times": {"this_property": ["The learned potential PET-OMat, first guess at the structure, which DFT may not use (4 atoms): 11 s on 4 vCPUs (Intel Xeon).", "The learned potential PET-OMat, screening and relaxations of candidate slabs, 3 runs (at most 96 atoms): from 22 s (1 face) to 1.8 min (14 faces) on 16 vCPUs (Intel Xeon), summing to 2.5 min.", "r²SCAN relaxation in a fixed cell, 3 runs (spin-polarised, cell with vacuum): from 13 s (8 atoms, 121 k-points, 3 steps) to 54 s (20 atoms, 44 k-points, 5 steps) on 16 vCPUs (AMD EPYC), summing to 1.9 min.", "r²SCAN single point, 4 runs (spin-polarised): from 30 s (4 atoms, 2,890 k-points) to 55 s (4 atoms, 2,754 k-points) on 4 vCPUs (AMD EPYC), summing to 3.0 min.", "r²SCAN single point, 2 runs (spin-polarised, cell with vacuum): 85 s (16 atoms, 136 k-points) and 1.8 min (20 atoms, 102 k-points) on 16 vCPUs (AMD EPYC).", "Together these used 2.2 vCPU-hours.", "These runs were for 3 cuts of its faces together."]}}